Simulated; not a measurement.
{"formula": "AgC6F5", "space_group": "Cmcm", "property": "point defect", "of": {"defect": "O on F's site", "site": ["F", "8g", 0.2429, 0.3996, 0.25]}, "method": {"name": "HSE06 supercell at one k-point, with the atoms held where r²SCAN+rVV10 left them after a search in PBEsol, and corrected for its size", "program": "VASP 6.6.1, with our DFT code for the band gap and the permittivities, and pydefect 0.10.1 for the correction"}, "notes": ["Only the nearest neighbours are listed, so longer bonds may be left out.", "The remaining notes are on the crystal's structure and ground state.", "r²SCAN+rVV10 puts Cu's and Ag's filled d levels too high, so such a compound's gap is typically 1 to 2 eV too narrow, and can close."], "caution": "Some of these results are doubtful; see the notes after them.", "values": {"host_band_gap_eV": 4.0, "stable_charges": [0, -1], "transition_levels": [{"charges": "0/-1", "above_valence_band_eV": 1.97, "below_conduction_band_eV": 2.03}]}, "structure": {"cell": {"a": 9.677, "b": 11.279, "c": 5.517}, "sites": [["Ag", "4a", 0, 0, 0], ["C", "4c", 0, 0.1503, 0.25], ["C", "4c", 0, 0.4008, 0.25], ["C", "8g", 0.1216, 0.2168, 0.25], ["C", "8g", 0.1239, 0.3393, 0.25], ["F", "4c", 0, 0.5186, 0.25], ["F", "8g", 0.2429, 0.3996, 0.25], ["F", "8g", 0.245, 0.1619, 0.25]], "relaxed_in": "r²SCAN+rVV10", "starting_structure": "a measured one from the Crystallography Open Database"}, "ground_state": {"method": "r²SCAN+rVV10", "program": "our DFT code", "energy_above_hull_meV_per_atom": 391, "magnetic_order": "none"}, "notes_on_the_results": {"notes": ["Charges from +1 to −1 were calculated, in a supercell of 96 atoms whose images lie 11.0 Å apart. There, at one mean-value k-point, away from Γ, VASP relaxed twelve defect structures with PBEsol, and then, with r²SCAN+rVV10, the best at each charge that the defect held. A relaxation stops, often at its first step in the second functional, once it is predicted to gain under 4 meV more in the first or 8 meV in the second, and that gain is counted. One that runs out of steps may have up to 50 meV left. The size correction (after Kumagai and Oba) uses a static permittivity of 3.0 to 4.1 by axis. Of three sites it is on the one that is lowest at a charge of −1, by 0.07 and 0.43 eV in PBEsol. Its other charges were started only there, and on another site its levels may differ.", "VASP then ran HSE06 on three of the defect's structures and on the perfect cell, with the atoms held. Those are the states that were stable in r²SCAN or might become so, and the hybrid hasn't tested any other charge. The valence-band top is the perfect cell's highest level, moved by r²SCAN's step from its k-point to the true top, and the gap of 4.0 eV is HSE06's by our DFT code.", "As the Fermi level rises through the gap, the defect's charge goes from 0 to −1. (0/−1) lies 1.97 eV above the valence-band top and 2.03 eV below the conduction-band bottom. No positive state was found to be stable in the gap.", "Counting from the valence-band top, the study from r²SCAN+rVV10's energies, in the same gap, has (0/−1) at 1.89 eV.", "At a charge of −1, it has 1 C at 1.30 Å, where F had 1 C at 1.34 Å, and lies 0.4 Å off the site. At a charge of 0, with one unpaired electron and 65% of the atoms' spin on one O and two C, it has 1 C at 1.26 Å, where F had 1 C at 1.34 Å, and lies 0.3 Å off the site.", "At a charge of 0, HSE06 leaves a force of 0.9 eV/Å, net of any in the perfect cell, on an atom, so that state might gain up to some tenths of an eV by relaxing.", "HSE06 often makes so wide a gap too narrow, by a few tenths of an eV or, in the widest, by over 2 eV, so levels may lie further from one edge or both than is given, and one just inside the true gap may be missed."], "on_the_method": {"known_error": "Only two deep acceptors' levels were checked, which were 0.06 and 0.13 eV deeper than measured."}}, "run_times": {"this_property": ["Our DFT code, r²SCAN single point, 2 runs (24 atoms): 12 s (32 k-points) and 21 s (128 k-points) on 4 vCPUs (AMD EPYC).", "Our DFT code, r²SCAN single point with band energies (24 atoms, 32 k-points, bands at 56 k-points): 11 s on 16 vCPUs (AMD EPYC).", "Our DFT code, r²SCAN single point with band energies, 2 runs (24 atoms, 32 k-points): 14 s (bands at 15 k-points) and 16 s (bands at 21 k-points) on 4 vCPUs (AMD EPYC).", "Our DFT code, HSE06 single point with band energies (24 atoms, 16 k-points, bands at 2 k-points): 45 s on 16 vCPUs (AMD EPYC).", "Our DFT code, r²SCAN single point with band energies (24 atoms, 64 k-points, bands at 4 k-points): 19 s on 4 vCPUs (AMD EPYC).", "Our DFT code, r²SCAN DFPT Γ-point phonons, permittivity and Born charges with their ground state (24 atoms, 32 k-points, further k-points of its own for the field's response): 47 s on 16 vCPUs (AMD EPYC).", "pydefect, finite-size charge corrections, 13 runs: 2 to 3 s each on 4 vCPUs (AMD EPYC), summing to 27 s.", "Its runs, timed or not, include those on the perfect crystal, and the semilocal search for the defect's structures."]}}